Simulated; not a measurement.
{"formula": "Fe2PtGa", "space_group": "P4/mmm", "property": "electric field gradients and quadrupole couplings", "method": {"name": "r²SCAN", "program": "dft", "known_error": "These runs use the DFT code's usual PAW data, as the ground state did."}, "notes": ["The gradients are for atoms at rest. Vzz is the tensor's principal value of largest size. A coupling is the size of eQVzz/h, for the isotope's tabulated quadrupole moment Q (Stone, IAEA, INDC(NDS)-0833, 2021).", "Spin–orbit coupling is left out, which can move the gradients at and beside Pt. In our tests it moved some heavy elements' by next to nothing, and Bi's in Bi₂Se₃ by over half.", "We haven't compared a gradient at Pt with measurement, so the known error doesn't cover it.", "The gradients are those of the magnetic state, whose order, uneven filling of the orbitals or slight distortion can give a site a gradient or an asymmetry that the structure's symmetry forbids. Where it makes a site's atoms differ, the largest is given. An NQR line leaves out the hyperfine field of that order, which would split it.", "The remaining notes are on the crystal's structure and ground state.", "r²SCAN puts the magnetic metals Cr, Fe and Co too low in energy beside many of their compounds, so one that has been made can seem unstable, most of all where that element is among its competing phases.", "r²SCAN can give a metal moments that are too large, or that the real one lacks, and can choose the wrong order."], "caution": "Some of these results are doubtful; see the notes after them.", "values": {"sites": {"Fe": {"Vzz_1e21_V_per_m2": 5.55, "asymmetry": 0.96}, "Pt": {"Vzz_1e21_V_per_m2": -18.0, "asymmetry": 0.0, "Vzz_axis": "along c"}, "Ga": {"Vzz_1e21_V_per_m2": 0.93, "asymmetry": 0.0, "isotope": "69Ga", "quadrupole_coupling_size_MHz": 3.84, "highest_NQR_line_MHz": 1.92}}}, "structure": {"cell": {"a": 3.69, "c": 3.943}, "sites": [["Fe", "2e", 0, 0.5, 0.5], ["Pt", "1a", 0, 0, 0], ["Ga", "1c", 0.5, 0.5, 0]], "relaxed_in": "r²SCAN", "starting_structure": "a calculated one from the Alexandria database"}, "ground_state": {"method": "r²SCAN", "program": "dft", "energy_above_hull_meV_per_atom": 42, "magnetic_order": "ferromagnetic"}, "notes_on_the_results": {"notes": ["By Löwdin's projections in the DFT code, Pt's d orbitals hold 9.01 electrons, and dxy + dx²−y² − (dxz + dyz)/2 − dz² is −0.01, with z along the axis of Vzz. These counts move charge from anions to cations, so they compare only between sites with like neighbours, and to about 0.03 electron. A positive imbalance makes Vzz more positive, but uneven p orbitals, which aren't counted, often outweigh it.", "The gradient at Pt is what is left of large parts that cancel.", "At Fe and Ga, a coarser mesh of k-points may change the gradient by up to a quarter, or by 0.04 × 10²¹ V/m² where it is small.", "Where the asymmetry is near 1, Vzz's sign and axis say little."]}, "run_times": {"this_property": ["r²SCAN single point with electric field gradients (4 atoms, 18,000 k-points, spin-polarised): 80 s on 16 vCPUs (Intel Xeon).", "r²SCAN single point with electric field gradients on a coarser k-mesh as a check (4 atoms, 7,168 k-points, spin-polarised): 1.7 min on 4 vCPUs (Intel Xeon).", "r²SCAN single point (4 atoms, 3,888 k-points, spin-polarised): 68 s on 4 vCPUs (AMD EPYC).", "Together these used 33 vCPU-minutes."]}}